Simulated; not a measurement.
{"formula": "SrTa2O6", "space_group": "Pnma", "property": "the band gap in LAK, TASK, mTASK or HLE17, semilocal stand-ins for a hybrid", "method": {"name": "a meta-GGA made for gaps, starting from the crystal as relaxed in r²SCAN", "program": "VASP 6.6.1", "settings": {"functional": "LAK"}, "run_in": "LAK", "in_general": "Each meta-GGA is self-consistent on the ground state's structure and magnetic order, without spin–orbit coupling. Against measured gaps, our mean signed errors for s–p semiconductors and for insulators over 4.5 eV were: TASK +0.1 and −0.5 eV, mTASK +0.4 and +0.5, LAK −0.2 and −2.4, HLE17 −0.3 and −1.7, and r²SCAN −0.6 and −2.5. All were low for oxides with empty d shells, and TASK averaged −0.7 in oxides and fluorides. VASP gives the levels, and our own scripts find the band edges. Any check in GPAW calls Libxc through a wrapper of our own for LAK and HLE17, and makes some of its PAW files afresh."}, "structure": {"cell": {"a": 11.044, "b": 7.638, "c": 5.625}, "sites": [["Sr", "4c", 0.0394, 0.25, 0.0378], ["Ta", "8d", 0.1426, 0.5043, 0.5354], ["O", "4c", 0.1461, 0.25, 0.4695], ["O", "4c", 0.3702, 0.25, 0.1384], ["O", "8d", 0.0242, 0.5337, 0.2819], ["O", "8d", 0.2134, 0.0489, 0.859]], "relaxed_in": "r²SCAN", "starting_structure": "a measured one from the Crystallography Open Database"}, "values": {"band_gap_in_LAK_in_eV": 4.05, "excess_of_the_least_direct_gap_over_the_band_gap_in_LAK_in_eV": 0}, "notes_on_the_results": {"notes": ["Band gap in LAK, by VASP, on the structure that r²SCAN gave: 4.05 eV, direct, at Γ.", "Band gap in r²SCAN itself, by our DFT code in the ground state: 3.83 eV, direct, at Γ."]}, "run_times": {"this_calculation": ["VASP, LAK ground state and band-edge search (36 atoms, 24 k-points): 18 min on 16 vCPUs (AMD EPYC)."]}}